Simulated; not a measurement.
{"formula": "Tl3InGa2I6", "space_group": "C2/m", "property": "Bader charges", "method": {"name": "r²SCAN+rVV10, with Bader's analysis of the density", "program": "our DFT code", "known_error": "In our tests on over 100 crystals, our DFT code's and VASP's mean charges of an element differed by 0.01 e in the median, and by about 0.3 e at most, in perchlorates, where our DFT code's match a calculation with all the electrons."}, "notes": ["A Bader charge is not an oxidation state: in a salt it's usually smaller, and in an alloy it also counts how the atoms share the space.", "Our own script averages the atoms' charges, and gives any maximum of the density on a bond between two like atoms of a non-metal or metalloid to those atoms.", "The values leave out spin–orbit coupling.", "The remaining notes are on the crystal's structure and ground state.", "Without spin–orbit coupling, the gap in r²SCAN+rVV10 of a halide of Tl or Pb is typically about 10% too narrow.", "With spin–orbit coupling a gap in r²SCAN+rVV10 is usually too narrow, so it needn't be nearer the real one than the gap without."], "structure": {"cell": {"a": 20.947, "b": 4.787, "c": 9.644, "beta": 103.45}, "sites": [["Tl", "2a", 0, 0, 0], ["Tl", "4i", 0.3364, 0, 0.6679], ["In", "2c", 0, 0, 0.5], ["Ga", "4i", 0.3302, 0, 0.1633], ["I", "4i", 0.1687, 0, 0.5981], ["I", "4i", 0.1709, 0, 0.0728], ["I", "4i", 0.492, 0, 0.2481]], "relaxed_in": "r²SCAN+rVV10", "starting_structure": "a calculated one from the Alexandria database"}, "values": {"mean_charges_e": {"Tl": 0.57, "In": 0.63, "Ga": 0.57, "I": -0.58}, "mean_basin_volumes_Å3": {"Tl": 33.5, "In": 31.1, "Ga": 25.2, "I": 48.0}}, "ground_state": {"method": "r²SCAN+rVV10", "program": "our DFT code", "energy_above_hull_meV_per_atom": 84, "magnetic_order": "none"}, "run_times": {"this_property": ["Our DFT code, r²SCAN+rVV10 single point with Bader charges (12 atoms, 96 k-points): 18 s on 16 vCPUs (Intel Xeon)."]}}